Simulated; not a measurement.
{"formula": "Ag5TeO5", "space_group": "C2/m", "property": "optical response and colour of a metal", "method": {"name": "r²SCAN", "program": "dft", "known_error": "In our tests on 21 metals, its reflectance near 633 nm missed the measured one by 4 percentage points in the median, but by 19 to 28 in copper, TiN and AuAl₂, and in an earlier test by 38 in VN."}, "notes": ["The spectrum is that of independent particles, without local fields or spin–orbit coupling. The free electrons' damping isn't calculated, but taken as 0.1 eV. The transitions between bands are smeared by 0.1 eV, and their lifetimes, which would smooth peaks and dips, are left out.", "A reflectance is a flat surface's at normal incidence, and the colour is that of its mirror reflection in daylight. They and ε are means over polarisations. The film is free-standing and has that mean ε, and the sunlight is AM1.5G. The sphere is far smaller than the wavelength, and a value for a range is a mean over photon energy. The dip is the lowest clear local minimum from 390 to 750 nm, and its place is only rough.", "r²SCAN puts the filled d bands of Ag too high, so any transitions from them begin too low, in a true metal by some tenths of an eV.", "The lowest plasmon is taken as the first energy at which ε₁ rises through zero with an ε₂ under 2, or under 5 if that zero is sharp. The strongest peak of energy loss can lie far higher."], "structure": {"cell": {"a": 12.64, "b": 3.85, "c": 6.871, "beta": 102.19}, "sites": [["Ag", "2a", 0, 0, 0], ["Ag", "4i", 0.3048, 0, 0.6872], ["Ag", "4i", 0.3176, 0, 0.1111], ["Te", "2c", 0, 0, 0.5], ["O", "2d", 0, 0.5, 0.5], ["O", "4i", 0.0918, 0, 0.3059], ["O", "4i", 0.1254, 0, 0.7138]], "relaxed_in": "r²SCAN", "starting_structure": "a calculated one from the Alexandria database"}, "values": {"unscreened_plasma_energy_of_free_electrons_eV": 1.86, "least_unscreened_plasma_energy_over_polarisations_eV": 0.73, "polarisation_of_plasmon_and_onset": "in the direction in which the crystal conducts best", "lowest_plasmon_eV": 1.1, "interband_onset_eV": 1.1, "width_of_clear_window_above_plasmon_eV": 0.0, "reflectance_percent": {"450 nm": 17, "550 nm": 18, "633 nm": 21, "650 nm": 22}, "permittivity_at_633_nm": {"ε1": 3.4, "ε2": 3.8}, "dip_in_reflectance": {"wavelength_nm": 460, "reflectance_percent": 17}, "interband_ε2": {"0.5 eV": 1.4, "0.75 eV": 2.1, "1 eV": 2.2, "1.25 eV": 2.6, "1.5 eV": 5.2, "2 eV": 3.4, "3 eV": 2.7, "5 eV": 4.4}, "colour_CIELAB": {"L*": 49, "a*": 2, "b*": 1, "C*": 3}, "sunlight_absorbed_by_an_opaque_piece_percent": 76, "daylight_through_a_10_nm_film_percent": 72, "width_of_hyperbolic_range_eV": 0.69, "absorption_of_a_small_sphere_in_water_um2_per_um3": {"400 to 700 nm": 11, "700 to 1350 nm": 7.4}, "mean_interband_ε2_from_800_to_2500_nm": 2.7}, "ground_state": {"method": "r²SCAN", "program": "dft", "energy_above_hull_meV_per_atom": 62, "magnetic_order": "none"}, "notes_on_the_results": {"notes": ["The free electrons' plasma energy is 1.86 eV (3.0 along b, 1.0 perpendicular to the ab plane and 0.7 along a). The plasmon is given for light polarised in the direction in which the crystal conducts best. With the transitions between bands, the lowest plasmon lies at 1.10 eV, where that polarisation's ε₁ rises through zero and ε₂, with the free electrons' part, is 1.7.", "Up to 8 eV, the mean ε₂ of the transitions between bands has local peaks of 5.6 at 1.6 eV and 4.5 at 4.8 eV. For light polarised in the direction in which the crystal conducts best, the ε₂ of the transitions between bands first reaches 1 at 1.10 eV. It is over 1 at the plasmon, so no clear window, in which it would stay under 1, opens there.", "At 633 nm, by axis, ε is 1.6 + 5.7i at 16° from a, 4.2 + 2.7i along b and 4.3 + 2.9i at 28° from c. Depending on the polarisation, the reflectance runs from 17 to 28%, a contrast of 12 points by the unrounded values.", "Between 0.5 and 5 eV, a small sphere of it in water absorbs with its most prominent peak at 0.91 eV, where its cross-section for each volume is 24 μm² per μm³ and ε is −3.4 + 1.4i for the polarisation that absorbs most. By 5 eV that cross-section has risen further, to 37. The sphere's plasmon needs ε₁ near −3.5 and a small ε₂.", "From 0.3 eV, the lowest energy that is looked at, to 0.99 eV the crystal is hyperbolic: ε₁ is negative for one polarisation and positive for another, and in both larger in size than ε₂. The loss matters least at 0.64 eV, where ε is −14 + 3.3i along b and 7.3 + 0.92i at 30° from a. Its upper end is set by the negative ε₁, and just beyond it ε is −1.4 + 1.5i along b."]}, "run_times": {"this_property": ["r²SCAN single point with independent-particle optics (11 atoms, 432 k-points, 122 bands, k·p interpolation between the k-points): 39 s on 16 vCPUs (AMD EPYC)."]}}